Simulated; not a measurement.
{"formula": "C19H12N2O2S", "space_group": "P-1", "property": "effective masses", "method": {"name": "r²SCAN+rVV10 without spin–orbit coupling or phonons, as the bare bands' conductivity masses, averaged over each edge's carriers at 300 K", "program": "The DFT code and BoltzTraP2 26.3.1"}, "notes": ["A carrier's mass is the harmonic mean over directions.", "The distance to the next band is the least at one k-point, among the states within 0.1 eV of the edge.", "Coordinates of k are in the reciprocal axes of the conventional cell."], "caution": "Some of these results are doubtful; see the notes after them.", "structure": {"cell": {"a": 7.138, "b": 9.32, "c": 12.166, "alpha": 102.13, "beta": 97.29, "gamma": 111.78}, "sites": [["C", "2i", 0.002, 0.031, 0.2846], ["C", "2i", 0.0334, 0.9316, 0.3493], ["C", "2i", 0.0407, 0.2316, 0.7007], ["C", "2i", 0.1063, 0.0303, 0.8317], ["C", "2i", 0.1494, 0.295, 0.8158], ["C", "2i", 0.1822, 0.1969, 0.88], ["C", "2i", 0.2634, 0.7038, 0.0795], ["C", "2i", 0.2684, 0.5837, 0.1301], ["C", "2i", 0.2949, 0.6613, 0.5527], ["C", "2i", 0.3454, 0.8261, 0.5768], ["C", "2i", 0.3546, 0.5961, 0.637], ["C", "2i", 0.3573, 0.863, 0.1467], ["C", "2i", 0.3692, 0.6225, 0.245], ["C", "2i", 0.3677, 0.0135, 0.122], ["C", "2i", 0.4628, 0.9018, 0.2628], ["C", "2i", 0.4556, 0.9239, 0.6867], ["C", "2i", 0.4635, 0.6937, 0.7477], ["C", "2i", 0.4709, 0.7822, 0.3116], ["C", "2i", 0.4869, 0.143, 0.2286], ["H", "2i", 0.0147, 0.3091, 0.6512], ["H", "2i", 0.1173, 0.9873, 0.4383], ["H", "2i", 0.2095, 0.4234, 0.856], ["H", "2i", 0.1847, 0.6718, 0.99], ["H", "2i", 0.1912, 0.4583, 0.0801], ["H", "2i", 0.2107, 0.5818, 0.4672], ["H", "2i", 0.2687, 0.2467, 0.9686], ["H", "2i", 0.3019, 0.8762, 0.5101], ["H", "2i", 0.3172, 0.4685, 0.6144], ["H", "2i", 0.3662, 0.5271, 0.2832], ["H", "2i", 0.4478, 0.1897, 0.5998], ["H", "2i", 0.5115, 0.6447, 0.8139], ["O", "2i", 0.063, 0.2889, 0.2825], ["O", "2i", 0.1672, 0.2499, 0.4448], ["N", "2i", 0.0832, 0.2002, 0.3415], ["N", "2i", 0.2932, 0.0468, 0.0331], ["S", "2i", 0.1486, 0.9052, 0.9127]], "relaxed_in": "r²SCAN+rVV10", "starting_structure": "a measured one from the Crystallography Open Database"}, "values": {"electron_mass_mₑ": 6.2, "electron_masses_by_direction_mₑ": {"along [101]": 2.4, "at 17° from [110]": 27, "at 20° from [1−1−1]": 41}, "electron_density_of_states_mass_mₑ": 8.7, "effective_density_of_conduction_states_at_300_K_per_cm3": 6.5e+20, "conduction_bottom_at": "near k = (−0.57, 0.21, 0.16)", "distance_to_the_next_conduction_band_eV": 0.03, "hole_mass_mₑ": 6.2, "hole_masses_by_direction_mₑ": {"at 9° from [101]": 2.7, "at 21° from [10−1]": 10, "at 4° from the normal to the ac plane": 42}, "hole_density_of_states_mass_mₑ": 7.4, "effective_density_of_valence_states_at_300_K_per_cm3": 5.1e+20, "valence_top_at": "near k = (0.2, −0.41, 0.29)", "distance_to_the_next_valence_band_eV": 0.04}, "ground_state": {"method": "r²SCAN+rVV10", "program": "dft", "energy_above_hull_meV_per_atom": 321, "magnetic_order": "none"}, "notes_on_the_results": {"notes": ["HSE06 puts the conduction bottom near k = (0.22, −0.54, 0.3), so the electrons' masses may differ from these.", "HSE06 puts the valence top near k = (0.22, −0.54, 0.3), so the holes' masses may differ from these.", "The remaining notes are on the crystal's structure and ground state.", "In our tests on crystals of molecules, so narrow a gap in r²SCAN+rVV10 was typically 25 to 40% narrower than HSE06's, which may itself be too narrow."], "on_the_method": {"known_error": "We have no test on crystals of molecules or on bands as narrow as its electrons' and holes', whose masses depend strongly on the functional, and whose real carriers often hop as small polarons."}}, "run_times": {"this_property": ["r²SCAN+rVV10 single point with band energies, 6 runs (72 atoms, 18 k-points): from 12 s (bands at 2 k-points) to 77 s (bands at 320 k-points) on 16 vCPUs (AMD EPYC), summing to 5.1 min.", "BoltzTraP2, band interpolation and Boltzmann transport (72 atoms, 7 bands, 560 irreducible k-points): 4 s on 4 vCPUs (AMD EPYC).", "Together these used 82 vCPU-minutes."]}}